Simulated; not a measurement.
{"material": "amorphous SiO₂/largely crystalline HfO₂ with an oxide layer of 50% Dy and 50% W", "family": "dipole layers between amorphous silica and largely crystalline hafnia", "design": {"dopant": "Dy", "codopant": "W", "share": 50}, "added_cations_1e14_per_cm2": {"Dy": 3.63, "W": 3.63}, "method": "Learned potentials made this structure. NEP89 quenched the two films, and PET-MAD relaxed them, and then, with every mass set to 25 u, melted the middle of the stack at 5000 K, held it at 3200 K for 4.5 ps, cooled it to 1400 K in 9 ps and then to 100 K, and relaxed it. r²SCAN in our DFT code at 500 eV (PAW, Γ point, dipole correction) then relaxed it for up to 12 steps, towards 0.12 eV/Å. Atoms tagged 0 stayed where the potentials put them, and those tagged 2 moved as one body. The undoped stacks' and crystalline oxides' values were calculated beforehand in our DFT code, with the same PAW files. A threshold shift is the vacuum step of a blank, which is the same stack with a layer of HfO₂, less this stack's. The learned potential is poor for open 4f shells, so it melted Y in place of Dy, and only the DFT relaxation tells the two apart. There Dy is trivalent, with its 4f electrons held in the core, so their levels are left out of the gap.", "check_against_measurements": "This method missed its check: for six elements, differences between mean shifts were 0.32 V off, where 0.25 was allowed and predicting no change gives 0.44. That supports a large change's direction, and not its size. The other quantities are unchecked. Measured with Dy alone, in other stacks: about −0.25 V from a 1 nm cap, of which an unknown share reached the interface (Van Elshocht et al., Journal of Vacuum Science and Technology B 27, 209, 2009). No measured shift was compared for W.", "limits": "There is no silicon channel, gate metal or fixed charge, and the layer was put at the interface by hand. The potentials have no explicit long-range electrostatics. PET-MAD's energies favour large dipoles more than r²SCAN's do, so it probably exaggerates differences between layers. The slab's free faces can set its gap. The melt's height is fixed by an assumed volume for each oxide, which the added thickness mostly repeats.", "note": "This is one small glass. Its step scatters from glass to glass by 0.6 to 1.2 V, depending on the layer, so only the mean of many is a prediction. A state's shares are as our DFT code divides it among the atoms, and another division would give other shares.", "caution": "Some of these results are doubtful; see the notes after them.", "zero_of_the_shifts": "The blank only adds HfO₂ to HfO₂, which should shift nothing, yet its vacuum step lies 0.26 ± 0.05 V from that of the stack with no layer, for an unknown cause. So the zero of these shifts is unsure by about that much, and those from the blank were mostly more negative than the measured ones.", "threshold_shift_of_all_cells_V": {"mean": -0.297, "standard_error": 0.073, "cells": 128, "mean_from_the_stack_with_no_layer": -0.032}, "r2SCAN": {"vacuum_step_hafnia_less_silica_eV": -0.832, "slab_gap_eV": 2.823, "highest_filled_state_shares": {"Si": 0.0, "O": 0.95, "Hf": 0.03, "Dy": 0.02, "W": 0.0}, "lowest_empty_state_shares": {"Si": 0.01, "O": 0.4, "Hf": 0.02, "Dy": 0.01, "W": 0.57}, "threshold_shift_V": -0.435, "largest_force_left_eV_per_angstrom": 0.317, "dopants": {"Dy": {"effective_coordination_number": 5.02, "oxygen_bond_angstrom": 2.264, "share_of_its_oxygens_on_Si": 0.22, "share_of_its_oxygens_on_Hf": 0.56}, "W": {"effective_coordination_number": 4.97, "oxygen_bond_angstrom": 1.861, "share_of_its_oxygens_on_Si": 0.26, "share_of_its_oxygens_on_Hf": 0.32}}, "Si_O_Si_bridges": 44, "oxygens_on_one_Si": 8, "O_O_bonds": 0}, "structure_from_the_learned_potentials": {"cell_angstrom": [10.5, 10.5, 30.0], "elements": "Si O Si O O O O O O Si O O Si O O O Si O O O Si O O O Si O O O O O Si O Si Si Si Si Si Si O O O O O Si Si O O O Si O O Si O Si Si O O Si O Si O O O O Si O O O O O Si O O O O Hf O O O O Hf O O Hf O Hf Hf O O O O O Hf O Hf O Hf O Hf Hf Hf O Hf O Hf O Hf O Hf O O Hf O O Hf O Hf O O O O O O Hf Hf Hf Hf O O O O Hf O O O O O O O O O Hf O O Dy O Dy O O O W O O W O O O O O O O O O O Dy W W O O Dy", "tags": "11010110011110111000000011111010111100011100100100101001100110111001000112222112122212121111211211121212221122211211221112111221122222221111221211111111111111111111111111", "positions_angstrom": [[7.814, 9.683, 13.851], [7.84, 0.568, 12.959], [9.562, 9.841, 6.546], [7.297, 4.788, 12.359], [8.583, 8.67, 5.938], [0.478, 3.373, 12.271], [1.71, 1.166, 11.735], [3.155, 3.699, 8.101], [9.185, 4.072, 5.841], [3.379, 5.124, 11.482], [1.824, 9.549, 10.265], [10.393, 9.657, 11.916], [7.47, 7.834, 9.798], [2.905, 9.26, 7.834], [4.199, 8.478, 10.297], [6.101, 3.851, 10.0], [3.176, 9.466, 9.405], [1.441, 1.63, 7.537], [7.373, 2.01, 6.021], [2.531, 6.176, 7.551], [7.741, 3.559, 6.472], [5.068, 5.57, 7.831], [2.299, 7.861, 5.61], [6.284, 1.317, 8.292], [1.475, 10.061, 11.788], [1.205, 2.893, 9.794], [8.187, 8.463, 12.822], [4.94, 5.281, 11.929], [5.485, 0.187, 11.842], [8.574, 0.166, 7.563], [5.232, 9.766, 10.538], [7.752, 3.458, 8.128], [1.234, 6.514, 13.436], [6.868, 2.584, 9.244], [6.318, 5.092, 11.044], [6.705, 1.262, 12.024], [7.122, 0.737, 7.036], [2.515, 6.272, 5.933], [0.587, 4.054, 7.556], [0.035, 7.142, 12.546], [6.034, 2.538, 12.751], [3.342, 5.603, 9.938], [2.121, 0.061, 5.633], [1.067, 1.28, 5.968], [0.745, 3.55, 13.844], [4.037, 5.784, 5.456], [10.129, 0.573, 5.633], [8.975, 7.865, 10.434], [3.575, 5.255, 8.385], [0.416, 9.106, 7.058], [6.793, 6.426, 10.282], [7.108, 8.424, 6.637], [10.16, 2.763, 14.75], [5.492, 5.781, 6.27], [1.964, 9.177, 6.508], [2.333, 9.519, 13.029], [4.229, 9.017, 16.753], [1.657, 3.068, 8.273], [7.347, 8.009, 8.196], [1.622, 2.699, 11.327], [6.705, 9.165, 10.298], [6.373, 9.893, 6.477], [2.432, 6.011, 12.452], [2.986, 3.554, 11.561], [9.536, 8.278, 11.92], [0.985, 2.749, 5.259], [1.237, 5.369, 5.385], [7.357, 1.75, 10.579], [6.233, 7.219, 6.004], [6.572, 4.59, 5.944], [0.334, 4.105, 5.956], [6.505, 5.426, 15.057], [5.859, 9.491, 18.819], [2.334, 8.204, 22.921], [0.571, 3.271, 24.736], [4.083, 7.09, 23.208], [5.829, 5.684, 22.722], [0.614, 1.474, 21.081], [4.148, 1.648, 21.015], [7.587, 0.464, 24.673], [5.807, 0.225, 20.596], [4.079, 3.275, 24.734], [0.578, 0.462, 24.679], [4.077, 1.84, 23.209], [7.949, 9.072, 17.351], [0.583, 7.088, 23.214], [9.435, 5.97, 20.242], [7.575, 3.273, 24.732], [7.478, 6.71, 20.984], [9.08, 4.005, 19.901], [0.653, 6.919, 21.076], [0.295, 6.11, 18.706], [9.326, 4.423, 24.309], [4.076, 9.607, 20.572], [5.643, 5.783, 20.581], [2.322, 0.427, 22.724], [9.508, 10.332, 20.626], [10.493, 2.966, 17.514], [7.603, 2.68, 19.473], [2.325, 4.422, 24.309], [2.404, 0.314, 20.506], [5.827, 2.955, 22.914], [0.792, 8.225, 19.065], [4.076, 5.714, 24.675], [0.573, 1.837, 23.207], [4.089, 8.523, 24.736], [7.446, 8.147, 19.106], [2.333, 9.644, 18.737], [5.828, 4.424, 24.303], [7.583, 8.523, 24.734], [5.834, 8.207, 22.912], [4.03, 8.509, 18.72], [1.083, 4.271, 20.561], [9.326, 5.683, 22.728], [2.315, 5.806, 20.581], [3.901, 4.503, 20.289], [9.336, 9.676, 24.305], [9.337, 8.205, 22.921], [0.847, 9.492, 20.771], [0.131, 8.063, 16.957], [5.616, 6.916, 18.848], [0.588, 8.52, 24.741], [2.147, 4.252, 16.495], [4.224, 2.862, 19.243], [0.382, 2.78, 19.563], [7.578, 1.839, 23.203], [5.836, 9.672, 24.304], [9.37, 8.199, 19.824], [4.064, 6.902, 21.136], [5.83, 0.43, 22.722], [7.574, 5.716, 24.681], [7.583, 7.09, 23.208], [4.08, 0.464, 24.677], [2.324, 2.951, 22.924], [9.332, 0.43, 22.718], [2.319, 5.679, 22.726], [1.688, 7.308, 14.777], [7.563, 9.646, 20.651], [2.354, 2.02, 19.152], [5.815, 1.54, 18.951], [0.577, 5.712, 24.686], [2.334, 9.673, 24.309], [10.224, 10.072, 18.418], [9.325, 2.958, 22.916], [6.121, 10.243, 16.724], [7.59, 3.086, 17.408], [6.883, 5.18, 17.295], [9.206, 1.466, 19.443], [7.257, 1.733, 21.157], [3.512, 1.366, 15.987], [9.166, 2.892, 16.321], [0.592, 5.151, 14.182], [7.605, 3.047, 14.777], [3.412, 3.131, 15.779], [4.696, 3.718, 14.606], [0.849, 10.406, 15.916], [6.465, 9.658, 14.718], [6.237, 4.212, 19.432], [8.852, 1.053, 16.512], [8.168, 6.31, 18.528], [2.189, 2.985, 14.265], [2.596, 7.071, 18.948], [9.071, 4.792, 16.265], [4.255, 0.204, 9.572], [2.598, 9.379, 15.132], [6.469, 4.038, 13.896], [9.84, 9.756, 16.631], [4.506, 3.53, 17.301], [9.052, 9.527, 14.932], [0.537, 5.839, 16.541]]}, "structure_after_r2SCAN": {"cell_angstrom": [10.5, 10.5, 30.0], "elements": "Si O Si O O O O O O Si O O Si O O O Si O O O Si O O O Si O O O O O Si O Si Si Si Si Si Si O O O O O Si Si O O O Si O O Si O Si Si O O Si O Si O O O O Si O O O O O Si O O O O Hf O O O O Hf O O Hf O Hf Hf O O O O O Hf O Hf O Hf O Hf Hf Hf O Hf O Hf O Hf O Hf O O Hf O O Hf O Hf O O O O O O Hf Hf Hf Hf O O O O Hf O O O O O O O O O Hf O O Dy O Dy O O O W O O W O O O O O O O O O O Dy W W O O Dy", "tags": "11010110011110111000000011111010111100011100100100101001100110111001000112222112122212121111211211121212221122211211221112111221122222221111221211111111111111111111111111", "positions_angstrom": [[7.731, 9.823, 13.756], [7.766, 0.728, 12.904], [9.562, 9.841, 6.546], [7.292, 4.832, 12.184], [8.583, 8.67, 5.938], [0.412, 3.425, 12.153], [1.734, 1.224, 11.772], [3.155, 3.699, 8.101], [9.185, 4.072, 5.841], [3.358, 5.166, 11.469], [1.784, 9.634, 10.279], [10.28, 9.81, 11.815], [7.409, 7.908, 9.786], [2.905, 9.26, 7.834], [4.146, 8.56, 10.312], [6.006, 3.906, 9.895], [3.123, 9.528, 9.408], [1.441, 1.63, 7.537], [7.373, 2.01, 6.021], [2.531, 6.176, 7.551], [7.741, 3.559, 6.472], [5.068, 5.57, 7.831], [2.299, 7.861, 5.61], [6.284, 1.317, 8.292], [1.387, 10.14, 11.798], [1.215, 2.887, 9.78], [8.097, 8.594, 12.727], [4.936, 5.299, 11.917], [5.433, 0.279, 11.79], [8.574, 0.166, 7.563], [5.18, 9.847, 10.505], [7.752, 3.458, 8.128], [1.152, 6.586, 13.291], [6.824, 2.62, 9.212], [6.276, 5.144, 10.925], [6.614, 1.392, 11.986], [7.122, 0.737, 7.036], [2.515, 6.272, 5.933], [0.587, 4.054, 7.556], [-0.01, 7.285, 12.419], [5.852, 2.653, 12.647], [3.369, 5.633, 9.928], [2.121, 0.061, 5.633], [1.067, 1.28, 5.968], [0.566, 3.65, 13.734], [4.037, 5.784, 5.456], [10.129, 0.573, 5.633], [8.916, 7.934, 10.383], [3.575, 5.255, 8.385], [0.416, 9.106, 7.058], [6.682, 6.518, 10.226], [7.108, 8.424, 6.637], [9.874, 2.927, 14.526], [5.492, 5.781, 6.27], [1.964, 9.177, 6.508], [2.105, 9.56, 13.104], [3.97, 9.298, 16.555], [1.657, 3.068, 8.273], [7.347, 8.009, 8.196], [1.611, 2.735, 11.316], [6.648, 9.256, 10.232], [6.373, 9.893, 6.477], [2.398, 6.095, 12.367], [2.96, 3.608, 11.576], [9.458, 8.416, 11.848], [0.985, 2.749, 5.259], [1.237, 5.369, 5.385], [7.316, 1.857, 10.563], [6.233, 7.219, 6.004], [6.572, 4.59, 5.944], [0.334, 4.105, 5.956], [6.324, 5.682, 14.768], [5.621, 9.79, 18.568], [2.096, 8.583, 22.601], [0.333, 3.65, 24.416], [3.844, 7.469, 22.888], [5.59, 6.063, 22.402], [0.377, 1.839, 20.775], [3.939, 2.039, 20.68], [7.349, 0.843, 24.353], [5.595, 0.586, 20.289], [3.84, 3.654, 24.414], [0.339, 0.84, 24.359], [3.838, 2.218, 22.89], [7.775, 9.469, 17.13], [0.344, 7.466, 22.894], [9.19, 6.316, 19.974], [7.336, 3.652, 24.412], [7.222, 7.066, 20.682], [8.822, 4.361, 19.632], [0.431, 7.294, 20.776], [0.039, 6.459, 18.444], [9.087, 4.802, 23.989], [3.845, 9.997, 20.325], [5.387, 6.127, 20.299], [2.083, 0.806, 22.404], [9.293, 10.69, 20.318], [10.245, 3.447, 17.245], [7.375, 3.044, 19.174], [2.086, 4.801, 23.99], [2.16, 0.697, 20.2], [5.588, 3.334, 22.594], [0.569, 8.581, 18.782], [3.837, 6.093, 24.356], [0.334, 2.216, 22.887], [3.851, 8.901, 24.416], [7.252, 8.478, 18.796], [2.136, 9.997, 18.474], [5.59, 4.803, 23.984], [7.344, 8.902, 24.414], [5.595, 8.586, 22.593], [3.795, 8.814, 18.558], [0.763, 4.66, 20.335], [9.088, 6.062, 22.409], [2.05, 6.143, 20.273], [3.631, 4.857, 19.979], [9.098, 10.054, 23.985], [9.098, 8.584, 22.601], [0.631, 9.86, 20.507], [0.227, 8.544, 16.662], [5.37, 7.208, 18.521], [0.349, 8.899, 24.422], [2.013, 4.664, 16.371], [4.008, 3.224, 18.922], [0.135, 3.172, 19.287], [7.34, 2.218, 22.883], [5.597, 10.051, 23.984], [9.144, 8.517, 19.54], [3.819, 7.299, 20.781], [5.592, 0.809, 22.402], [7.336, 6.095, 24.361], [7.344, 7.469, 22.889], [3.841, 0.843, 24.358], [2.086, 3.33, 22.604], [9.093, 0.809, 22.398], [2.081, 6.058, 22.406], [1.575, 7.326, 14.661], [7.352, 10.016, 20.339], [2.107, 2.434, 18.866], [5.604, 1.879, 18.604], [0.338, 6.091, 24.366], [2.096, 10.052, 23.99], [10.022, 10.426, 18.24], [9.087, 3.336, 22.596], [5.806, 10.562, 16.49], [7.366, 3.555, 17.145], [6.376, 5.59, 17.088], [8.979, 1.848, 19.152], [7.008, 2.103, 20.846], [3.56, 1.898, 16.227], [8.903, 3.387, 16.06], [0.451, 5.254, 13.99], [7.345, 3.266, 14.628], [3.259, 3.543, 15.669], [4.442, 4.022, 14.345], [0.642, 10.999, 15.788], [6.38, 9.785, 14.6], [5.973, 4.531, 19.223], [8.626, 1.4, 16.33], [7.903, 6.612, 18.216], [1.974, 3.096, 14.294], [2.343, 7.386, 18.619], [8.925, 5.177, 15.815], [4.201, 0.271, 9.529], [2.1, 9.394, 15.26], [6.255, 4.257, 13.678], [9.62, 10.326, 16.431], [4.426, 4.204, 17.07], [9.025, 9.722, 14.752], [0.362, 6.222, 16.331]]}, "notes_on_the_results": {"known_limit": "Where our DFT code holds a lanthanide's 4f shell in the core, it uses pslibrary's PAW files with an added f projector. That projector was set by agreement with VASP, so a repeat in VASP isn't wholly independent. "}, "run_times": ["melt and quench of 2 cells with the learned potential PET-MAD, 64 runs (170 atoms): 2,054 to 5,430 s each on 4 vCPUs (AMD EPYC, Intel Xeon).", "r²SCAN relaxation in our DFT code, 128 runs (170 atoms): 115 to 960 s each on 16 vCPUs (AMD EPYC, Intel Xeon).", "HSE06 single point in our DFT code, 4 runs (170 atoms): 704 to 1,156 s each on 16 vCPUs (AMD EPYC, Intel Xeon)."]}